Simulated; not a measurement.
{"formula": "Ni2Zn", "space_group": "C2/m", "property": "orbital make-up of the electronic states", "method": {"name": "r²SCAN, with Löwdin's projections of the states", "program": "our DFT code", "known_error": "In our tests on 61 crystals, our DFT code and VASP agreed within 0.05 eV on a centre and 1 point on a share nine times in ten, but another choice of orbitals often changes a share by 10 to 60% of itself, and typically moves a centre by 0.1 eV, or by 0.3 for an early metal's d and 0.7 for a metal's p."}, "notes": ["Our DFT code projects the states on free atoms' orbitals, made orthogonal by Löwdin's method, and our own script averages over energy, so counts and shares are approximate.", "A shell's centre is the mean energy of the middle 80% of its filled states, over all its element's atoms, and its marks are the means around their 10% and 90% points. Its count includes its share of the bonds, so a formally empty shell has one too.", "In our tests against measurement (in arXiv:1505.05245 and arXiv:2007.11150), r²SCAN put the d states of Zn and Cd 1.6 to 3.2 eV too high.", "Energies are from the Fermi level, and states are counted down to −12 eV, or −17 for Zn 3d. A shell may have gaps between its marks, so its centre is a mean and needn't be a level. Weight in a distant band can pull a mark far out, and the centre too.", "Densities of states are of both spins, and are converged to about 5%, except beside narrow peaks and in dips. Those at the Fermi level are averaged over about 0.1 eV, so beside a steep edge they take in its tail.", "The rest of the states lies in shells that aren't named, such as most elements' outer s, or in no orbital, as between the atoms. Most metals' empty p shells aren't projected on, so their neighbours' counts and shares take in part of that weight.", "The remaining notes are on the crystal's structure and ground state.", "r²SCAN can give a metal moments that are too large, or that the real one lacks, and can choose the wrong order."], "values": {"filled_shells": {"Ni 3d": {"electrons_per_atom": 9.0, "centre_eV": -1.79, "lower_mark_eV": -3.5, "upper_mark_eV": -0.6}, "Zn 3d": {"electrons_per_atom": 10.0, "centre_eV": -7.31, "lower_mark_eV": -7.7, "upper_mark_eV": -6.6}}, "states_at_the_fermi_level_per_eV_per_atom": 0.59, "mean_states_per_eV_per_atom_in_ranges_from_the_fermi_level": {"−1.5 to 0 eV": 1.91, "−0.3 to 0 eV": 0.78, "0 to 0.3 eV": 0.6, "0 to 1.5 eV": 0.41}, "shares_at_the_fermi_level_percent": {"Ni 3d": 81, "Zn 3d": 1, "the rest": 18}, "states_at_the_fermi_level_per_eV_per_atom_of_its_element": {"Ni 3d": 0.72, "Zn 3d": 0.014}}, "structure": {"cell": {"a": 7.654, "b": 3.633, "c": 4.986, "beta": 104.32}, "sites": [["Ni", "2a", 0, 0, 0], ["Ni", "2c", 0, 0, 0.5], ["Ni", "4i", 0.3305, 0, 0.1623], ["Zn", "4i", 0.3384, 0, 0.6734]], "relaxed_in": "r²SCAN", "starting_structure": "a calculated one from the Alexandria database"}, "ground_state": {"method": "r²SCAN", "program": "our DFT code", "energy_above_hull_meV_per_atom": 24, "magnetic_order": "ferromagnetic"}, "notes_on_the_results": {"notes": ["Within 1.5 eV of the Fermi level the density of states, per eV and atom and averaged over about 0.1 eV, is highest (2.96) at −0.90 eV. It stays above half of that from −1.53 to −0.53 eV, which reaches beyond those 1.5 eV. Within 1.5 eV of the Fermi level it is lowest (0.31) at +0.95 eV."]}, "run_times": {"this_property": ["Our DFT code, r²SCAN single point with density of states (6 atoms, 968 k-points, 5,600-point k-mesh for the density of states, spin-polarised): 65 s on 16 vCPUs (AMD EPYC)."]}}